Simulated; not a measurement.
{"material": "amorphous SiO₂/largely crystalline HfO₂ with an oxide layer of 75% Na and 25% Li", "family": "dipole layers between amorphous silica and largely crystalline hafnia", "design": {"dopant": "Li", "codopant": "Na", "share": 75}, "added_cations_1e14_per_cm2": {"Li": 1.81, "Na": 5.44}, "method": "Learned potentials made this structure. NEP89 quenched the two films, and PET-MAD relaxed them, and then, with every mass set to 25 u, melted the middle of the stack at 5000 K, held it at 3200 K for 4.5 ps, cooled it to 1400 K in 9 ps and then to 100 K, and relaxed it. r²SCAN at 500 eV (PAW, Γ point, dipole correction) then relaxed it for up to 12 steps, towards 0.12 eV/Å. Atoms tagged 0 stayed where the potentials put them, and those tagged 2 moved as one body. The undoped stacks' and crystalline oxides' values were calculated beforehand in the DFT code, with the same PAW files. A threshold shift is the vacuum step of a blank, which is the same stack with a layer of HfO₂, less this stack's.", "check_against_measurements": "This method missed its check: for six elements, differences between mean shifts were 0.32 V off, where 0.25 was allowed and predicting no change gives 0.44. That supports a large change's direction, and not its size. The other quantities are unchecked. No measured shift was compared for Li. No measured shift was compared for Na.", "limits": "There is no silicon channel, gate metal or fixed charge, and the layer was put at the interface by hand. The potentials have no explicit long-range electrostatics. PET-MAD's energies favour large dipoles more than r²SCAN's do, so it probably exaggerates differences between layers. The slab's free faces can set its gap. The melt's height is fixed by an assumed volume for each oxide, which the added thickness mostly repeats.", "note": "This is one small glass. Its step scatters from glass to glass by 0.6 to 1.2 V, depending on the layer, so only the mean of many is a prediction. A state's shares are as the DFT code divides it among the atoms, and another division would give other shares.", "zero_of_the_shifts": "The blank only adds HfO₂ to HfO₂, which should shift nothing, yet its vacuum step lies 0.26 ± 0.05 V from that of the stack with no layer, for an unknown cause. So the zero of these shifts is unsure by about that much, and those from the blank were mostly more negative than the measured ones.", "threshold_shift_of_all_cells_V": {"mean": -1.454, "standard_error": 0.088, "cells": 125, "mean_from_the_stack_with_no_layer": -1.189}, "r2SCAN": {"vacuum_step_hafnia_less_silica_eV": -0.207, "slab_gap_eV": 4.024, "highest_filled_state_shares": {"O": 0.92, "Si": 0.01, "Hf": 0.04, "Li": 0.01, "Na": 0.02}, "lowest_empty_state_shares": {"O": 0.65, "Si": 0.26, "Hf": 0.02, "Li": 0.0, "Na": 0.07}, "threshold_shift_V": -0.8, "largest_force_left_eV_per_angstrom": 0.635, "dopants": {"Li": {"effective_coordination_number": 2.62, "oxygen_bond_angstrom": 1.907, "share_of_its_oxygens_on_Si": 0.8, "share_of_its_oxygens_on_Hf": 0.4}, "Na": {"effective_coordination_number": 3.72, "oxygen_bond_angstrom": 2.339, "share_of_its_oxygens_on_Si": 0.67, "share_of_its_oxygens_on_Hf": 0.5}}, "Si_O_Si_bridges": 41, "oxygens_on_one_Si": 13, "O_O_bonds": 0}, "structure_from_the_learned_potentials": {"cell_angstrom": [10.5, 10.5, 28.0], "elements": "O Si O Si O O O O O O Si O Si O O O O Si O Si O O O Si O O Si O O O O Si Si Si O O Si O Si O O O O O O O Si Si Si O Si O Si Si O Si O O O O Si O Si Si O O O O O O Si O O Hf O O Hf Hf Hf Hf O Hf O O Hf O Hf Hf Hf Hf O Hf O O O Hf O O Hf Hf O O O O O O O O O O O Hf Hf O O O O O Hf O Hf Hf O Hf Hf O O O Hf O O O O O O O Hf O O O O O O O Li Na Na Na O O Na Na Na O Li O", "tags": "011100111010010010100100011001100000111000110001110100000111101111111011211212222112122221111221122112222122121211212221211211122221121111121211111111111111", "positions_angstrom": [[3.092, 1.121, 7.759], [0.443, 9.452, 10.686], [5.168, 6.064, 10.061], [6.468, 0.087, 10.731], [2.183, 6.984, 5.968], [3.866, 6.94, 8.008], [0.146, 5.504, 10.477], [9.756, 0.015, 10.846], [2.969, 0.634, 12.338], [9.058, 6.115, 8.677], [3.598, 1.482, 11.176], [5.565, 9.463, 7.6], [1.804, 0.98, 8.724], [10.189, 8.095, 10.145], [3.583, 2.873, 5.945], [0.832, 9.074, 6.606], [7.33, 4.11, 10.556], [8.568, 6.41, 7.166], [1.525, 10.028, 9.62], [7.041, 9.083, 8.162], [3.903, 4.361, 8.242], [0.88, 9.115, 12.239], [1.005, 6.893, 8.279], [4.42, 4.039, 6.728], [9.868, 6.897, 6.277], [4.886, 8.863, 13.427], [3.356, 2.399, 15.44], [9.535, 0.22, 5.598], [8.294, 2.97, 8.227], [9.158, 1.587, 12.968], [6.896, 9.96, 12.14], [8.001, 0.454, 6.131], [0.483, 0.132, 6.333], [3.167, 1.306, 6.154], [6.786, 10.088, 5.393], [8.024, 4.979, 6.544], [1.55, 5.494, 11.268], [7.996, 5.666, 14.065], [8.429, 7.089, 14.596], [7.524, 7.674, 7.408], [7.779, 2.079, 5.952], [0.487, 0.898, 7.78], [6.876, 9.29, 9.759], [9.926, 7.623, 14.015], [7.997, 10.326, 7.66], [5.934, 3.531, 6.934], [3.774, 6.914, 6.364], [8.157, 3.014, 9.842], [3.271, 3.897, 12.789], [2.453, 1.84, 9.988], [7.532, 3.424, 6.876], [3.954, 5.304, 13.298], [3.947, 5.738, 9.115], [5.308, 9.598, 6.003], [4.627, 8.132, 5.652], [0.841, 7.464, 6.755], [4.285, 0.281, 5.586], [4.991, 0.716, 10.555], [4.957, 2.453, 15.562], [9.604, 2.619, 10.486], [9.134, 1.365, 11.423], [4.343, 5.45, 5.9], [10.394, 6.674, 9.412], [6.334, 9.488, 13.62], [7.374, 8.361, 14.28], [1.463, 6.637, 12.413], [1.847, 4.12, 12.02], [4.159, 2.96, 11.783], [7.579, 1.368, 10.547], [1.712, 0.873, 5.521], [0.866, 7.863, 13.308], [2.767, 3.233, 16.758], [3.722, 2.939, 20.6], [0.992, 0.597, 16.871], [2.664, 5.844, 10.167], [8.923, 8.185, 22.555], [8.823, 10.092, 18.473], [10.22, 2.934, 22.183], [2.308, 8.186, 21.082], [4.972, 2.934, 22.185], [6.443, 9.934, 20.793], [3.29, 6.529, 14.886], [2.565, 1.028, 15.505], [8.972, 6.433, 20.597], [6.251, 1.03, 16.397], [8.922, 1.187, 22.555], [10.219, 6.434, 22.183], [10.221, 9.933, 22.184], [7.556, 1.184, 21.079], [1.426, 7.943, 17.519], [10.145, 1.224, 18.296], [3.798, 2.891, 18.548], [1.696, 5.399, 15.295], [8.972, 9.933, 20.598], [3.674, 8.187, 22.558], [6.29, 8.185, 16.745], [7.564, 9.94, 16.929], [3.673, 4.691, 22.559], [2.307, 4.687, 21.083], [4.442, 6.327, 18.571], [10.313, 0.816, 15.417], [0.864, 4.684, 22.605], [3.673, 1.188, 22.558], [8.923, 4.686, 22.556], [1.194, 6.436, 20.794], [8.338, 7.16, 16.265], [8.973, 2.935, 20.597], [6.116, 8.184, 22.603], [7.685, 1.197, 19.012], [6.445, 2.934, 20.794], [6.627, 0.327, 14.513], [4.971, 9.934, 22.184], [1.356, 4.781, 17.152], [5.062, 8.294, 18.493], [6.115, 1.184, 22.606], [8.012, 8.232, 18.961], [1.194, 2.935, 20.796], [1.194, 9.936, 20.795], [7.558, 4.684, 21.08], [5.004, 1.309, 18.122], [2.306, 1.186, 21.084], [8.536, 6.443, 18.257], [5.034, 9.825, 16.541], [7.556, 8.185, 21.08], [3.899, 10.008, 18.294], [2.412, 4.589, 18.947], [5.063, 6.973, 15.669], [3.722, 9.936, 20.6], [4.97, 6.434, 22.183], [6.443, 6.434, 20.793], [3.723, 6.437, 20.599], [8.058, 4.62, 18.906], [5.015, 4.43, 18.348], [0.865, 8.185, 22.607], [2.958, 6.519, 17.098], [7.646, 2.526, 16.667], [8.812, 2.804, 18.293], [6.471, 6.428, 17.83], [0.111, 6.369, 17.816], [0.865, 1.184, 22.607], [10.453, 9.298, 17.518], [6.115, 4.683, 22.605], [2.492, 8.215, 19.069], [2.519, 1.132, 18.842], [3.39, 9.942, 13.739], [9.334, 3.094, 14.954], [7.263, 6.242, 10.163], [1.124, 1.197, 13.537], [2.073, 8.102, 14.397], [2.432, 9.566, 16.948], [6.327, 4.553, 16.384], [6.598, 4.452, 12.635], [4.372, 7.357, 11.72], [2.813, 3.094, 14.096], [8.763, 0.411, 14.442], [10.251, 3.665, 17.115]]}, "structure_after_r2SCAN": {"cell_angstrom": [10.5, 10.5, 28.0], "elements": "O Si O Si O O O O O O Si O Si O O O O Si O Si O O O Si O O Si O O O O Si Si Si O O Si O Si O O O O O O O Si Si Si O Si O Si Si O Si O O O O Si O Si Si O O O O O O Si O O Hf O O Hf Hf Hf Hf O Hf O O Hf O Hf Hf Hf Hf O Hf O O O Hf O O Hf Hf O O O O O O O O O O O Hf Hf O O O O O Hf O Hf Hf O Hf Hf O O O Hf O O O O O O O Hf O O O O O O O Li Na Na Na O O Na Na Na O Li O", "tags": "011100111010010010100100011001100000111000110001110100000111101111111011211212222112122221111221122112222122121211212221211211122221121111121211111111111111", "positions_angstrom": [[3.092, 1.121, 7.759], [0.506, 9.442, 10.651], [5.19, 6.086, 10.033], [6.315, 0.05, 10.636], [2.183, 6.984, 5.968], [3.866, 6.94, 8.008], [0.14, 5.507, 10.5], [9.834, 0.024, 10.766], [3.09, 0.604, 12.098], [9.058, 6.115, 8.677], [3.616, 1.534, 10.955], [5.565, 9.463, 7.6], [1.804, 0.98, 8.724], [10.227, 8.091, 10.143], [3.583, 2.873, 5.945], [0.832, 9.074, 6.606], [7.148, 4.026, 10.424], [8.568, 6.41, 7.166], [1.597, 10.007, 9.584], [7.041, 9.083, 8.162], [3.903, 4.361, 8.242], [0.991, 9.127, 12.203], [1.005, 6.893, 8.279], [4.42, 4.039, 6.728], [9.868, 6.897, 6.277], [4.556, 8.573, 13.509], [3.331, 2.063, 15.187], [9.535, 0.22, 5.598], [8.294, 2.97, 8.227], [8.973, 1.32, 12.924], [6.334, 9.826, 12.047], [8.001, 0.454, 6.131], [0.483, 0.132, 6.333], [3.167, 1.306, 6.154], [6.786, 10.088, 5.393], [8.024, 4.979, 6.544], [1.563, 5.467, 11.258], [7.801, 5.876, 13.129], [8.252, 7.046, 14.084], [7.524, 7.674, 7.408], [7.779, 2.079, 5.952], [0.487, 0.898, 7.78], [6.867, 9.256, 9.747], [9.738, 7.656, 13.586], [7.997, 10.326, 7.66], [5.934, 3.531, 6.934], [3.774, 6.914, 6.364], [8.068, 2.971, 9.826], [3.35, 3.88, 12.588], [2.341, 1.927, 9.925], [7.532, 3.424, 6.876], [4.053, 5.293, 12.976], [3.947, 5.738, 9.115], [5.308, 9.598, 6.003], [4.627, 8.132, 5.652], [0.841, 7.464, 6.755], [4.285, 0.281, 5.586], [4.944, 0.791, 10.214], [4.732, 2.204, 15.967], [9.473, 2.596, 10.552], [9.027, 1.256, 11.378], [4.343, 5.45, 5.9], [10.396, 6.662, 9.413], [5.971, 9.38, 13.601], [7.158, 8.328, 14.116], [1.571, 6.666, 12.358], [1.825, 4.083, 12.02], [4.172, 3.026, 11.459], [7.512, 1.246, 10.52], [1.712, 0.873, 5.521], [0.799, 7.823, 13.224], [2.305, 2.625, 16.395], [3.704, 2.58, 20.122], [1.165, 0.47, 16.554], [2.654, 5.79, 10.131], [8.905, 7.826, 22.076], [8.964, 9.788, 18.021], [10.202, 2.575, 21.705], [2.29, 7.827, 20.604], [4.954, 2.575, 21.706], [6.425, 9.575, 20.314], [3.424, 6.487, 14.573], [2.663, 0.666, 14.871], [8.954, 6.074, 20.119], [6.322, 0.728, 16.451], [8.904, 0.828, 22.076], [10.201, 6.074, 21.704], [10.203, 9.574, 21.705], [7.538, 0.825, 20.601], [1.484, 7.765, 16.895], [10.204, 0.995, 17.942], [3.794, 2.519, 18.035], [1.97, 5.078, 14.871], [8.954, 9.574, 20.119], [3.656, 7.828, 22.08], [6.461, 7.867, 16.508], [7.756, 9.689, 16.427], [3.655, 4.332, 22.08], [2.289, 4.328, 20.605], [4.493, 5.997, 18.13], [10.418, 0.81, 15.162], [0.846, 4.325, 22.127], [3.655, 0.828, 22.079], [8.905, 4.327, 22.077], [1.176, 6.077, 20.316], [8.297, 6.761, 15.721], [8.955, 2.576, 20.118], [6.098, 7.824, 22.124], [7.67, 0.843, 18.454], [6.427, 2.575, 20.316], [6.208, 0.257, 14.408], [4.953, 9.574, 21.706], [1.376, 4.578, 16.703], [5.163, 7.902, 18.235], [6.097, 0.825, 22.127], [8.076, 7.905, 18.38], [1.176, 2.576, 20.317], [1.176, 9.577, 20.316], [7.54, 4.325, 20.601], [5.045, 0.872, 18.104], [2.288, 0.827, 20.605], [8.624, 6.038, 17.794], [5.195, 9.472, 16.38], [7.538, 7.826, 20.601], [3.935, 9.592, 18.004], [2.403, 4.234, 18.447], [5.161, 6.61, 15.484], [3.704, 9.576, 20.121], [4.952, 6.074, 21.705], [6.425, 6.075, 20.314], [3.705, 6.078, 20.12], [8.051, 4.272, 18.504], [5.001, 4.087, 18.009], [0.847, 7.826, 22.128], [2.986, 6.273, 16.699], [7.664, 2.28, 16.246], [8.858, 2.528, 17.853], [6.584, 6.044, 17.472], [0.174, 6.213, 17.294], [0.847, 0.825, 22.129], [10.56, 9.141, 17.006], [6.097, 4.324, 22.127], [2.467, 7.935, 18.58], [2.497, 0.804, 18.414], [3.312, 10.016, 13.572], [9.346, 2.801, 14.637], [7.366, 6.224, 10.528], [1.068, 0.982, 13.214], [1.75, 7.881, 14.55], [2.564, 9.408, 16.554], [6.285, 4.204, 16.109], [6.139, 4.613, 12.241], [4.335, 7.661, 11.39], [3.313, 2.963, 13.888], [8.74, 0.21, 14.517], [10.112, 3.662, 16.722]]}, "run_times": ["melt and quench of 2 cells with the learned potential PET-MAD, 64 runs (156 atoms): 2,071 to 7,393 s each on 4 vCPUs (AMD EPYC, Intel Xeon).", "r²SCAN relaxation, 126 runs (156 atoms): 105 to 1,042 s each on 16 vCPUs (AMD EPYC, Intel Xeon).", "HSE06 single point, 4 runs (156 atoms): 309 to 415 s each on 16 vCPUs (AMD EPYC)."]}